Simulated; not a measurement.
{"formula": "TlMnBr3", "space_group": "Pnma", "property": "Bader charges", "method": {"name": "r²SCAN+U+rVV10 (U = 1.7 eV on Mn), with Bader's analysis of the density", "program": "our DFT code", "known_error": "In our tests on over 100 crystals, our DFT code's and VASP's mean charges of an element differed by 0.01 e in the median, and by about 0.3 e at most, in perchlorates, where our DFT code's match a calculation with all the electrons."}, "notes": ["A Bader charge is not an oxidation state: in a salt it's usually smaller, and in an alloy it also counts how the atoms share the space.", "Our own script averages the atoms' charges, and gives any maximum of the density on a bond between two like atoms of a non-metal or metalloid to those atoms.", "The values leave out spin–orbit coupling.", "The remaining notes are on the crystal's structure and ground state.", "In our tests on five chlorides and bromides, the gap in r²SCAN with a U was up to 1.5 eV too narrow.", "With spin–orbit coupling a gap in r²SCAN+U+rVV10 is usually too narrow, so it needn't be nearer the real one than the gap without.", "r²SCAN+U+rVV10 can choose the wrong magnetic order, or give one to a crystal that really has none."], "values": {"mean_charges_e": {"Tl": 0.7, "Mn": 1.35, "Br": -0.68}, "mean_basin_volumes_Å3": {"Tl": 29.6, "Mn": 12.3, "Br": 33.2}}, "structure": {"cell": {"a": 9.318, "b": 3.995, "c": 15.209}, "sites": [["Tl", "4c", 0.0609, 0.25, 0.1751], ["Mn", "4c", 0.3372, 0.25, 0.9437], ["Br", "4c", 0.2182, 0.25, 0.7892], ["Br", "4c", 0.3296, 0.25, 0.5041], ["Br", "4c", 0.4752, 0.25, 0.103]], "relaxed_in": "r²SCAN+U+rVV10 (U = 1.7 eV on Mn)", "starting_structure": "a calculated one from the Open Quantum Materials Database"}, "ground_state": {"method": "r²SCAN+U+rVV10", "program": "our DFT code", "energy_above_hull_meV_per_atom": 0, "magnetic_order": "antiferromagnetic"}, "run_times": {"this_property": ["Our DFT code, r²SCAN+U+rVV10 single point with Bader charges (20 atoms, 72 k-points, spin-polarised): 29 s on 16 vCPUs (AMD EPYC)."]}}